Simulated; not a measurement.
{"formula": "Mg2Cd2TeSe3", "space_group": "C2", "property": "self-trapping of a carrier as a small polaron", "of": {"carrier": "electron"}, "method": {"name": "r²SCAN+rVV10 supercell at one k-point, searched from several distortions in PBEsol, with the carrier's self-interaction avoided by taking its energy from an orbital of the distorted, neutral cell and its forces from a run with a twentieth of it", "program": "VASP 6.6.1, with our DFT code for the permittivities", "known_error": "In 34 cases in oxides and halides, of which only three were free holes, it agreed with measurement on whether a carrier traps itself."}, "notes": ["A starting distortion around a single atom was calculated for Cd, and for no other element.", "Only a few of the crystal's bonds and sites were distorted, so a trap elsewhere isn't ruled out.", "The values leave out spin–orbit coupling.", "The remaining notes are on the crystal's structure and ground state.", "The gap in r²SCAN+rVV10 is typically 20 to 30% too narrow, by our tests.", "With spin–orbit coupling a gap in r²SCAN+rVV10 is usually too narrow, so it needn't be nearer the real one than the gap without."], "values": {"trapping_energy_eV": 0.0}, "structure": {"cell": {"a": 13.672, "b": 6.128, "c": 6.129, "beta": 116.44}, "sites": [["Mg", "4c", 0.132, 0, 0.3975], ["Cd", "4c", 0.128, 0.4753, 0.8691], ["Te", "2a", 0, 0.7496, 0], ["Se", "2b", 0, 0.2245, 0.5], ["Se", "4c", 0.25, 0.2359, 0.2595]], "relaxed_in": "r²SCAN+rVV10", "starting_structure": "a calculated one from the Open Quantum Materials Database"}, "ground_state": {"method": "r²SCAN+rVV10", "program": "our DFT code", "energy_above_hull_meV_per_atom": 49, "magnetic_order": "none"}, "notes_on_the_results": {"notes": ["The supercell has 48 atoms, and its images lie 11.5 Å apart. In that cell, at one mean-value k-point, away from Γ, VASP relaxed two starting distortions with PBEsol, in which none bound the electron, and then the likeliest of them with r²SCAN+rVV10. In r²SCAN+rVV10, at that k-point, the undistorted cell's lowest empty orbital is 47% on Se, 31% on Cd, 14% on Te and 7% on Mg, counting only what lies within spheres about the atoms, which would miss much of it if it is s-like.", "No self-trapped electron was found. From the likeliest starting structure it spread too far to count as localised in both functionals, even when the forces that it exerts on the atoms were artificially increased. So the trapping energy is given as 0. A large polaron, wider than the cell, isn't ruled out."]}, "run_times": {"this_property": ["Our DFT code, r²SCAN single point, 2 runs (8 atoms): 8 s (36 k-points) and 30 s (200 k-points) on 4 vCPUs.", "Our DFT code, r²SCAN single point with band energies (8 atoms, 36 k-points, bands at 106 k-points): 9 s on 16 vCPUs (AMD EPYC).", "Our DFT code, r²SCAN single point with band energies (8 atoms, 36 k-points, bands at 5 k-points): 13 s on 4 vCPUs (Intel Xeon 6975P-C).", "Our DFT code, r²SCAN DFPT Γ-point phonons, permittivity and Born charges with their ground state (8 atoms, 72 k-points, 7×7×7 k-mesh for the density and further k-points of its own for the field's response): 2.6 min on 16 vCPUs (AMD EPYC).", "pydefect, finite-size charge corrections: 3 s on 4 vCPUs (AMD EPYC)."]}}